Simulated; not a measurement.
{"formula": "Zn7V3O12(SO4)(OH)3", "space_group": "P6_3mc", "property": "Bader charges", "method": {"name": "r²SCAN, with Bader's analysis of the density", "program": "our DFT code", "known_error": "In our tests on over 100 crystals, our DFT code's and VASP's mean charges of an element differed by 0.01 e in the median, and by about 0.3 e at most, in perchlorates, where our DFT code's match a calculation with all the electrons."}, "notes": ["Sites are numbered by element in the order of the structure's list, and are given only where an element's atoms differ by 0.05 e or more.", "A Bader charge is not an oxidation state: in a salt it's usually smaller, and in an alloy it also counts how the atoms share the space.", "Our own script averages the atoms' charges, and gives any maximum of the density on a bond between two like atoms of a non-metal or metalloid to those atoms.", "The remaining notes are on the crystal's structure and ground state.", "In our tests on thirteen oxides of pentavalent V, the gap in r²SCAN was from 13% narrower than the measured one to 30% wider, and more often wider."], "values": {"mean_charges_e": {"Zn": 1.43, "V": 2.29, "H": 0.59, "S": 4.07, "O": -1.2}, "charges_of_unlike_sites_e": {"O1": -1.41, "O2": -1.08, "O3": -1.13, "O4": -1.42, "O5": -1.25, "O6": -1.12}, "mean_basin_volumes_Å3": {"Zn": 8.7, "V": 7.4, "H": 2.4, "S": 3.6, "O": 14.1}}, "structure": {"cell": {"a": 12.736, "c": 5.167}, "sites": [["Zn", "2a", 0, 0, 0], ["Zn", "12d", 0.0791, 0.4254, 0.1825], ["V", "6c", 0.151, 0.849, 0.7075], ["H", "6c", 0.4362, 0.5638, 0.7956], ["S", "2b", "1/3", "2/3", 0.4263], ["O", "2b", "1/3", "2/3", 0.7067], ["O", "6c", 0.0743, 0.9257, 0.7498], ["O", "6c", 0.1916, 0.8084, 0.9961], ["O", "6c", 0.3965, 0.6035, 0.3221], ["O", "6c", 0.473, 0.527, 0.8981], ["O", "12d", 0.0674, 0.3468, 0.5277]], "relaxed_in": "r²SCAN", "starting_structure": "a calculated one from the Materials Project"}, "ground_state": {"method": "r²SCAN", "program": "our DFT code", "energy_above_hull_meV_per_atom": 0, "magnetic_order": "none"}, "run_times": {"this_property": ["Our DFT code, r²SCAN single point with Bader charges (66 atoms, 63 k-points): 66 s on 16 vCPUs (AMD EPYC)."]}}